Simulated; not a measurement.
{"formula": "K2BaThSe4", "space_group": "P2/m", "property": "orbital make-up of the electronic states", "method": {"name": "r²SCAN+rVV10, with Löwdin's projections of the states", "program": "our DFT code", "known_error": "In our tests on 61 crystals, our DFT code and VASP agreed within 0.05 eV on a centre and 1 point on a share nine times in ten, but another choice of orbitals often changes a share by 10 to 60% of itself, and typically moves a centre by 0.1 eV, or by 0.3 for an early metal's d and 0.7 for a metal's p."}, "notes": ["Our DFT code projects the states on free atoms' orbitals, made orthogonal by Löwdin's method, and our own script averages over energy, so counts and shares are approximate.", "A shell's centre is the mean energy of the middle 80% of its filled states, over all its element's atoms, and its marks are the means around their 10% and 90% points. Its count includes its share of the bonds, so a formally empty shell has one too.", "Energies are from the valence-band top, and states are counted down to −12 eV, or −17 for K 3p, Ba 5p, Th 6d and Se 4p. A shell may have gaps between its marks, so its centre is a mean and needn't be a level. Weight in a distant band can pull a mark far out, and the centre too.", "The shares of the highest filled and the lowest empty state are means over any states that are degenerate with them. Those within 0.3 eV can differ, since a flatter band nearby can outweigh that state.", "In reality the 5f states of Th are much changed by spin–orbit coupling and by correlation, which are left out, so their figures are only a rough guide.", "The rest of the states lies in shells that aren't named, such as most elements' outer s, or in no orbital, as between the atoms. Most metals' empty p shells aren't projected on, so their neighbours' counts and shares take in part of that weight.", "The empty d shell of Ba is projected on for the shares, and not for the counts.", "The d shells of Ba and Th are wide enough to take in part of the neighbours' states, so their weight in the filled states can be too high.", "The f shell of Th is empty in the free atom, so its count is mixed in from other states, and its weight in the filled states depends much on the projection.", "r²SCAN puts the empty f levels of Th too low, so their share of the lowest empty states can be too high.", "These states are calculated without spin–orbit coupling, which would split Ba 5p, Se 4p, Th 5f and Th 6d.", "The remaining notes are on the crystal's structure and ground state.", "The gap in r²SCAN+rVV10 is typically 20 to 30% too narrow, by our tests."], "structure": {"cell": {"a": 7.912, "b": 4.468, "c": 7.948, "beta": 108.8}, "sites": [["K", "1a", 0, 0, 0], ["K", "1e", 0.5, 0.5, 0], ["Ba", "1f", 0, 0.5, 0.5], ["Th", "1g", 0.5, 0, 0.5], ["Se", "2m", 0.2729, 0, 0.7201], ["Se", "2n", 0.2849, 0.5, 0.2857]], "relaxed_in": "r²SCAN+rVV10", "starting_structure": "a calculated one from the Alexandria database"}, "values": {"filled_shells": {"K 3p": {"electrons_per_atom": 6.0, "centre_eV": -13.04, "lower_mark_eV": -13.6, "upper_mark_eV": -12.4}, "Ba 5p": {"electrons_per_atom": 6.0, "centre_eV": -11.78, "lower_mark_eV": -12.3, "upper_mark_eV": -10.5}, "Th 6d": {"electrons_per_atom": 2.3, "centre_eV": null, "lower_mark_eV": null, "upper_mark_eV": -1.1}, "Th 5f": {"electrons_per_atom": 0.6, "centre_eV": -0.81, "lower_mark_eV": -3.0, "upper_mark_eV": -0.3}, "Se 4p": {"electrons_per_atom": 5.0, "centre_eV": -1.17, "lower_mark_eV": -2.2, "upper_mark_eV": -0.4}}, "shares_within_0.3_eV_of_the_valence_band_top_percent": {"Se 4p": 91, "Th 5f": 3, "Th 6d": 2, "Ba 5d": 1, "the rest": 3}, "shares_within_0.3_eV_of_the_conduction_band_bottom_percent": {"Th 6d": 65, "Ba 5d": 8, "Se 4p": 7, "Th 5f": 5, "the rest": 16}, "shares_of_the_highest_filled_state_percent": {"Se 4p": 92, "Th 5f": 6, "the rest": 2}, "shares_of_the_lowest_empty_state_percent": {"Th 6d": 65, "Ba 5d": 14, "Se 4p": 6, "the rest": 16}}, "ground_state": {"method": "r²SCAN+rVV10", "program": "our DFT code", "energy_above_hull_meV_per_atom": 29, "magnetic_order": "none"}, "notes_on_the_results": {"notes": ["Part of Th 6d lies far down, among the s bands, which pull its lower mark down to −11.0 eV, and can pull its centre too, which comes out at −2.69 eV, so neither is given as a value.", "The highest energy at which K 3p holds most of the states is −12.42 eV, with no empty range between that and the next filled states. The highest energy at which Ba 5p holds most of the states is −11.62 eV, with no empty range between that and the next filled states."]}, "run_times": {"this_property": ["Our DFT code, r²SCAN+rVV10 single point with density of states, 2 runs (8 atoms, 96 k-points, 832-point k-mesh for the density of states): 15 to 18 s each on 16 vCPUs (AMD EPYC).", "Of these, the runs added for the analysis of the shells (methods run: r²SCAN+rVV10) used 4.8 vCPU-minutes.", "Of these, the runs added for the analysis of the band edges (methods run: r²SCAN+rVV10) used 4.0 vCPU-minutes.", "A calculation may also rest on runs that weren't added for it."]}}